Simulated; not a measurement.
{"property": "core-level binding energies and their shifts (XPS)", "surface": "Ge(100)-(2×1), with one OH and one H on each dimer, and every OH on the same side of the row", "species": "What this step leaves on the surface.", "step": "First ligand exchange, on Ge(100)-(2×1), with one OH and one H on each dimer, and every OH on the same side of the row: BCl₃ binds at O–H and loses Cl as HCl", "equation": "O–H* + BCl₃ → O–BCl₂* + HCl", "notation": "A star marks what is bound to the surface.", "molecules": ["BCl₃, boron trichloride", "HCl, hydrogen chloride"], "structure_from": "r²SCAN+rVV10 in our DFT code relaxed it, after a search with a learned potential. In that functional the step's energy is -0.78 eV, where a negative one is downhill. That doesn't show that the step occurs, and the product may have lower forms.", "series": ["Core levels after a step on several surfaces: BCl₃ binds at X–H and loses Cl as HCl, changing the surface", "Core levels after a step on Ge(100)-(2×1), with one OH and one H on each dimer, and every OH on the same side of the row: MCl₃ binds at O–H and loses Cl as HCl, changing the central atom M"], "slab": "The slab was cut from the bulk crystal, with 7 atomic layers and an H-capped back. The lowest 2 layers and their H are held. The best arrangements from annealing with the learned potential PET-MAD-S were at most 0.01 eV lower in DFT. Here its cell has 56 Ge, 4 O, 23 H, B and 2 Cl in all, on 1.28 nm², which makes 0.78 of the added species per nm².", "definition": "A binding energy is the energy that takes one electron out of that atom's core shell, with the other electrons relaxed and the nuclei held, as in the main line of an X-ray photoelectron spectrum (XPS). It counts from the clean face's vacuum level, with the substrate's own lines held where they are on the clean face, as spectra are aligned in practice. A measured spectrum counts from the sample's Fermi level, and so lies several eV lower, so it's the distances between the lines here, the substrate's included, that compare with one. A shift is this line less the other, so that a positive one is a higher binding energy. Its initial-state part is the change in the depth of the shell's Kohn–Sham level without a hole, and its final-state part is the rest, which is negative where the hole is better screened. Satellites, multiplets and vibrations are left out.", "method": "Plane-wave PAW DFT in VASP 6.6.1, in r²SCAN, HSE06 and PBEsol, all on that one structure, with a cutoff of 450 eV, real-space projectors, Gaussian smearing of 0.05 eV, a shifted 2×2 mesh, and the Coulomb kernel cut off across the vacuum. The PAW files are Ge_d, O, H, B and Cl_GW. Each energy is the difference of two self-consistent total energies, with and without the hole (ΔSCF). The hole is spherical and has no spin, and the rest of the core is frozen. The runs have no spin. The electron leaves the slab. Our own classical correction turns the thin slab, with a hole in every cell, into a thick solid with one hole. It treats the hole as a charge in a layered dielectric (after Komsa and Pasquarello, Phys. Rev. Lett. 110, 095505, 2013), whose permittivity is the slab's own answer to a field in r²SCAN. With a hole the bands' fillings are held, with few or no empty bands, so VASP's warnings of too few bands and of their order are expected. The energy is minimised until a step gains under 3 meV, or for at most 16 steps (twice, if those still gain over 30), in PBEsol from the ground state's orbitals, and then in each other functional from the last one's. That aims at the state which grows out of the ground state, though where the hole pulls an empty level down, electrons can drift into it. Ge's 3d shell is in the valence, so a hole in its 3p shell stands in for one in 3d. HSE06 took one point of that mesh, plus r²SCAN's change from there to the whole mesh. Charges are Bader's, from critic2, and count the hole's own. They're only a rough guide to a shift, since a hole makes its atom's basin swell, and the border between two atoms of one element moves easily. So a species' gain of Bader electrons overstates what the hole draws from the slab, most of all where its atom is bonded to the surface. A bond here is a distance within about 0.4 Å of the sum of two covalent radii.", "scale": "The calculation gives only differences, so each functional is made to match one measured line of each element, which no shift depends on: B 1s at 199.98 eV in BCl3 gas (as given by Beach, 1985); Cl 2p3/2 at 207.39 eV in HCl gas (as given by Beach, 1985); O 1s at 539.9 eV in H2O gas (as given by Ozaki et al., 2016); Ge 3d5/2 at 36.85 eV in GeH4 gas (our estimate from the unresolved doublet's 36.9 eV in Perry and Jolly, 1973, on a later calibration).", "known_errors": "Our lab check was on bare and ended faces of Si, Ge, diamond and SiC, small organic molecules on Si and Ge, and bare III–V faces. r²SCAN missed 31 measured shifts between two lines of one element in one sample by 0.12 eV on average, or 25% of their mean size (HSE06 by 0.12 eV and PBEsol by 0.14 eV), and by 0.6 at most, and had the right sign in 24 of the 25 of 0.2 eV or more. It missed 6 distances between lines of unlike elements by 0.17 eV on average, or 0.06% (HSE06 by 0.16 eV and PBEsol by 0.24 eV), and by 0.3 at most. In a change of those from one species or surface to another it missed by 0.23 eV, or 25% of the changes' mean size. That met our own marks. It had no case like this one, with such a species on this sort of substrate, so these values' errors may be larger. On the molecules by which we chose the PAW files, r²SCAN's shifts differed on average from those of all-electron PySCF, whose whole core relaxes, by 0.10 eV for B (3%; 5 molecules; 0.12 eV in the final-state part alone), 0.09 eV for Cl (3%; 7 molecules; 0.03 eV in the final-state part alone), 0.03 eV for O (2%; 8 molecules; 0.05 eV in the final-state part alone) and 0.04 eV for Ge (1%; 5 molecules; 0.10 eV in the final-state part alone). In tests on a few insulators and semiconductors, a line moved by 0.03 eV on average and 0.16 at most with the holes twice as far apart, at the same coverage (21 holes, in PBEsol); by 0.03 eV on average and 0.10 at most with a thicker slab (9 holes, in PBEsol); by 0.01 eV on average and 0.08 at most with a finer k-mesh (15 holes, in PBEsol); by 0.03 eV on average and 0.13 at most with a cutoff of 600 eV and exact projectors (9 holes, in r²SCAN). No shift of a surface species from a free molecule was checked against measurements, and such a one also has the error of the face's vacuum level. The lines are for this coverage, and include the field of the species in the other cells. In three PBEsol tests outside metals, a quarter of the coverage moved a line by 0.14 to 0.37 eV, or 14 to 27% of the species' change to the vacuum level. A line also depends on its structure: bonds 0.02 Å shorter moved one molecule's Hf 4f by 0.22 eV.", "substrate": {"about": "Its own lines are of a hole on one atom near the clean slab's middle, which is only 6 Å under its outermost atoms, moved by their initial-state shifts to the mean of that element's atoms there.", "binding_energy_eV": {"Ge 3d5/2": {"r²SCAN": 33.84, "HSE06": 33.95, "PBEsol": 33.87}}, "standard_deviation_of_those_atoms'_levels_in_r²SCAN_eV": {"Ge": 0.11}, "electronic_permittivity_in_the_slab's_middle_in_r²SCAN": 14.5, "change_of_the_vacuum_level_from_the_clean_face's_in_r²SCAN_eV": 0.35}, "lines": [{"line": "B 1s", "atom": "B1", "which_is": "B in BCl2, bonded to 2 Cl, and to O of the surface", "atoms_like_it_with_itself": 1, "bond_lengths_ang": {"Cl": [1.77, 1.77], "surface O": [1.32]}, "height_over_the_clean_face's_outermost_heavy_atom_ang": 0.7, "doubt": "Its energy was slow to settle, probably as electrons drifted into a level that the hole pulls down. So every functional's value may include some or all of that transfer, and a measured line may be split, or lie higher. ", "binding_energy_eV": {"r²SCAN": 197.27, "HSE06": 197.26, "PBEsol": 197.22}, "shifts": [{"from": "free BCl3's B bonded to 3 Cl", "eV": {"r²SCAN": -2.71, "HSE06": -2.72, "PBEsol": -2.76}, "initial-state_part_in_r²SCAN_eV": -1.07, "final-state_part_in_r²SCAN_eV": -1.64}], "in_r²SCAN": {"bader_charge_without_and_with_the_hole_e": [2.17, 1.16], "species'_gain_of_bader_electrons_with_the_hole": 0.64, "correction_for_the_hole's_images_already_included_eV": 2.69}}, {"line": "Cl 2p3/2", "atom": "Cl2", "which_is": "Cl in BCl2, bonded to B", "atoms_like_it_with_itself": 2, "bond_lengths_ang": {"B": [1.77]}, "height_over_the_clean_face's_outermost_heavy_atom_ang": 2.1, "binding_energy_eV": {"r²SCAN": 204.75, "HSE06": 204.77, "PBEsol": 204.7}, "shifts": [{"from": "free BCl3's Cl bonded to B", "eV": {"r²SCAN": -2.12, "HSE06": -2.12, "PBEsol": -2.16}, "initial-state_part_in_r²SCAN_eV": -0.73, "final-state_part_in_r²SCAN_eV": -1.39}], "in_r²SCAN": {"bader_charge_without_and_with_the_hole_e": [-0.7, 0.06], "species'_gain_of_bader_electrons_with_the_hole": 0.17, "range_of_the_like_atoms'_initial-state_shifts_from_this_one_eV": [0.0, 0.12], "correction_for_the_hole's_images_already_included_eV": 2.96}}, {"line": "O 1s", "atom": "O3", "which_is": "surface O bonded to Ge, and to B of the species", "atoms_like_it_with_itself": 1, "bond_lengths_ang": {"Ge": [1.84], "species B": [1.32]}, "height_over_the_clean_face's_outermost_heavy_atom_ang": 0.0, "binding_energy_eV": {"r²SCAN": 536.39, "HSE06": 536.38, "PBEsol": 536.42}, "in_r²SCAN": {"bader_charge_without_and_with_the_hole_e": [-1.45, -0.87], "correction_for_the_hole's_images_already_included_eV": 2.58}}], "agreement_of_the_functionals": {"shifts_whose_sign_they_agree_on": 2, "shifts_whose_sign_they_disagree_on": 0, "their_mean_span": "0.05 eV, or 2% of the shifts' mean size"}, "clean_face's_top_atoms'_binding_energies_in_r²SCAN_eV": ["O bonded to H and Ge, 0.0 Å deep: 536.06"], "structure": {"about": "In Å, with z along the outward normal. The atoms with lines are numbered, and the rest of the species and the slab's nearest atoms follow.", "cell_ang": [[11.313, 0.0, 0.0], [0.0, 11.313, 0.0], [0.0, 0.0, 24.0]], "atoms": ["B1 0.00 0.00 0.00", "Cl2 0.23 0.99 1.44", "O3 1.06 -0.40 -0.69", "Cl -1.66 -0.40 -0.46", "Ge 1.23 -1.07 -2.40", "H 2.93 1.69 -0.23", "H -2.34 2.55 -0.84", "O -2.29 -3.62 -0.64", "Ge 2.14 0.82 -3.63", "Ge 2.98 -2.85 -2.30", "H -5.18 -0.38 -0.83", "Ge -0.75 -2.02 -3.49", "H 3.32 -3.17 -0.84"]}, "run_times": ["the ground state of a slab in VASP, in PBEsol and then r²SCAN, with its answer to a field (86 atoms): 1,744 s on 16 vCPUs (Intel Xeon).", "the ground state of a slab in VASP, in PBEsol and then r²SCAN and then HSE06 (86 atoms): 2,149 s on 16 vCPUs (AMD EPYC).", "a core hole of a slab in VASP, in PBEsol and then r²SCAN, 3 runs (86 atoms): 594 to 866 s each on 16 vCPUs (AMD EPYC).", "a core hole of a slab in VASP, in PBEsol and then r²SCAN and then HSE06, 3 runs (86 atoms): 1,109 to 1,716 s each on 16 vCPUs (AMD EPYC, Intel Xeon)."]}